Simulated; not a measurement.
{"formula": "LaPdGe3", "space_group": "I4mm", "property": "relaxed structure and formation energy", "method": {"name": "r²SCAN", "program": "dft", "known_error": "On alloys and other crystals with few anions or none in our tests, it missed measured formation enthalpies by 0.05 eV per atom and volumes by 1.5% on average. Its competing phases and elements may have used one too. Put on one zero, their energies agreed within 0.13 meV per atom in nine of ten, but about one magnetic run in fifty ended in another state."}, "notes": ["A learned potential took the relaxation's first steps, and DFT finished it. No distortion of lower symmetry was looked for, except any that an order of spins or orbitals brings, so the crystal may be unstable against one.", "The hull is built from a list of measured and predicted phases of these elements, in the same method. Most of those were relaxed by a learned potential and then loosely by DFT, which in a few left the potential's cell as it was.", "In our tests the cohesive energies of 22 transition metals missed by 0.4 eV per atom on average, and a compound carries its elements' errors in proportion.", "The states at the Fermi level are averaged over about 0.1 eV.", "A label such as Ge1 counts that element's sites, in the structure's order.", "The formation energy is relative to double hcp La, fcc Pd (ferromagnetic in r²SCAN, unlike the real metal; the moments lower that metal by about 10 meV per Pd atom) and diamond Ge.", "Our list of phases has no other structure of this formula, so none was compared."], "values": {"formation_energy_eV_per_atom": -0.706, "energy_above_hull_meV_per_atom": 2, "cohesive_energy_eV_per_atom": 4.64, "band_gap_eV": 0.0, "states_at_fermi_level_per_eV_per_atom": 0.23, "unenhanced_sommerfeld_coefficient_mJ_per_K2_per_mol_of_atoms": 0.55, "density_g_per_cm3": 7.58, "volume_Å3_per_atom": 20.3, "magnetic_order": "none", "dimensions_of_bonding": 3, "is_polar": true, "nearest_neighbours_Å": {"Pd–Ge": 2.47, "La–Ge": 3.28}, "neighbours": {"La": "12 Ge (4 at 3.28, 4 at 3.35 and 4 at 3.42 Å) and 5 Pd (1 at 3.42 and 4 at 3.54 Å) [1 more Ge at 3.98 Å]", "Pd": "5 Ge (1 at 2.47 and 4 at 2.50 Å) and 5 La (1 at 3.42 and 4 at 3.54 Å)", "Ge1": "1 Pd at 2.47 Å, 4 Ge at 2.67 Å and 4 La at 3.35 Å [1 more La at 3.98 Å]", "Ge2": "2 Pd at 2.50 Å, 2 Ge at 2.67 Å and 4 La (2 at 3.28 and 2 at 3.42 Å) [4 more Ge at 3.21 Å]"}, "lowest_mixture_of_other_formulas": [{"formula": "LaPdGe2", "space_group": "Cmcm", "share_of_atoms": 0.8, "formation_energy_eV_per_atom": -0.885, "structure_is_by_analogy": true}, {"formula": "Ge", "share_of_atoms": 0.2}], "energy_above_that_mixture_meV_per_atom": 2}, "structure": {"cell": {"a": 4.536, "c": 9.865}, "sites": [["La", "2a", 0, 0, 0], ["Pd", "2a", 0, 0, 0.3471], ["Ge", "2a", 0, 0, 0.5971], ["Ge", "4b", 0, 0.5, 0.2402]], "relaxed_in": "r²SCAN", "before_relaxation": {"source": "a calculated one from the Alexandria database", "space_group": "I4mm", "cell": {"a": 4.554, "c": 9.97}, "sites": [["La", "2a", 0, 0, 0], ["Pd", "2a", 0, 0, 0.3471], ["Ge", "2a", 0, 0, 0.5949], ["Ge", "4b", 0, 0.5, 0.2385]]}}, "notes_on_the_results": {"notes": ["The relaxed crystal is itself among the listed phases, one built by analogy with a form of LaNiGe₃.", "No lower state came from starting with parallel spins."]}, "run_times": {"relaxation_and_ground_state": ["The learned potential PET-MAD, first guess at the structure, which DFT may not use (5 atoms): 13 s on 4 vCPUs (AMD EPYC).", "r²SCAN single point, 5 runs (5 atoms): from 9 s (400 k-points, light settings) to 14 s (864 k-points) on 4 vCPUs (AMD EPYC), summing to 58 s.", "r²SCAN relaxation, 2 runs (5 atoms): 13 s (400 k-points, 5 steps) and 25 s (864 k-points, 4 steps) on 4 vCPUs (AMD EPYC).", "r²SCAN single point with band energies (5 atoms, 432 k-points, bands at 199 k-points): 20 s on 4 vCPUs (AMD EPYC).", "Together these used 8.6 vCPU-minutes."]}}